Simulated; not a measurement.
{"material": "amorphous Ti₀.₆Zr₀.₄O₁.₂₂N₀.₅₂ on 4H-SiC", "family": "amorphous insulators on GaN and silicon carbide", "design": {"channel": "4H-SiC", "host": "Ti", "guest": "Zr", "share": 0.4, "nitrogen": 0.3}, "what": "band alignment of amorphous Ti₀.₆Zr₀.₄O₁.₂₂N₀.₅₂ on 4H-SiC(0001)", "method": "The line-up is the mean of 10 stacks in r²SCAN, and the insulator's edges are the median of 6 vibrating cells in dielectric-dependent PBE0. All were quenched with the learned potential PET-MAD. The channel's edges are HSE06's, with spin–orbit coupling. The code is our DFT code, but for the channel's lattice and spin–orbit shift and the permittivity, which are VASP's. The interfaces are abrupt, with no interlayer. A stack has a gap if r²SCAN gives it over 0.3 eV at its one k-point. The others are averaged in, and the barriers are unsound if they are the majority. The optical permittivity is from r²SCAN in VASP.", "check_against_measurements": {"summary": "Barriers for holes were compared with 18 photoemission values from three groups, mostly of simple oxides on GaN. A change of insulator within one group's values was 0.63 eV off, against 1.03 eV for predicting no change, but among the metal oxides alone it was hardly better than predicting no change. Barriers for electrons failed the same check (1.6 eV off, no better than no change), and oxynitrides, the interface's own dipole and the other properties are unchecked.", "properties": {"barrier for holes": {"bar": "missed, with an error in a change of 0.63 eV, where 0.5 was allowed and predicting no change gives 1.03", "least_change_taken_as_resolved": "0.65 eV"}}, "failed": {"barrier for electrons": "an error in a change of 1.63 eV, against a bar of 0.50 and 1.60 for predicting no change"}}, "known_limit": "Against 12 measured cases on GaN and SiC, ten of this method's conduction edges were within about 0.8 eV, as often high as low. MgO's was about 3 eV too low, and that of an oxide of Al and Ti 1.5 eV too high. So a change in the barrier for electrons between insulators was no better than predicting none.", "caveats": ["By our own rule, a cell is partly crystallised if its cations' strongest Bragg peak is over half a perfect crystal's. Glassy ones have 0.15 to 0.4 of it, and some lie between.", "The hybrid's gaps of these glasses can miss those of real films by about 2 eV either way. Silica's is 9.9 eV against a measured 8.9 (Afanas'ev and Stesmans, 2000), and MgO's barriers on GaN are 2.3 eV for holes and 0.1 for electrons, against a measured 1.2 and 2.8 (Supardan and colleagues, 2019)."], "percent_of_stacks_with_a_gap": 100.0, "channel_gap_ev": 3.137, "values": {"electron_barrier_ev": -0.768, "hole_barrier_ev": 0.887, "insulator_gap_ev": 3.256, "density_g_cm3": 4.483, "optical_permittivity": 6.187}, "standard_errors_of_sampling": {"electron_barrier_ev": 0.099, "hole_barrier_ev": 0.082, "insulator_gap_ev": 0.053, "density_g_cm3": 0.034, "optical_permittivity": 0.065}, "partly_crystallised_but_counted_with_the_rest": {"stacks": "0 of 10", "cells_of_the_glass": "0 of 6"}, "definitions": "The barrier for holes is the channel's valence edge less the insulator's, and that for electrons is the insulator's conduction edge less the channel's. By our own rule, the glass's valence edge passes over one filled level for every 20 anions, which in oxides usually puts it 0.2 to 0.7 eV under the highest, and with nitrogen can put it further. Its conduction edge passes over up to as many empty levels that are spread over fewer than ten atoms.", "run_times": ["r²SCAN and HSE06 on the channel's crystal in our DFT code (8 atoms): 8 s on 16 vCPUs (Intel Xeon).", "melt, quench and vibrations of the glass with PET-MAD, 6 runs (104 atoms): 2,032 to 2,480 s each on 4 vCPUs (AMD EPYC).", "r²SCAN relaxation of the glass in our DFT code, 6 runs (104 atoms): 217 to 695 s each on 16 vCPUs (Intel Xeon).", "levels of the glass in our DFT code, once with HSE06 and twice with dielectric-dependent PBE0, 6 runs (104 atoms): 443 to 701 s each on 16 vCPUs (Intel Xeon).", "melt and quench of the insulator on the channel with PET-MAD, 10 runs (280 atoms): 1,261 to 2,161 s each on 16 vCPUs (AMD EPYC).", "r²SCAN relaxation of the stack in our DFT code, 10 runs (376 atoms): 255 to 685 s each on 16 vCPUs (Intel Xeon)."]}